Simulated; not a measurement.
{"formula": "Ca10O(PO4)6", "space_group": "P-6", "property": "electric field gradients and quadrupole couplings", "method": {"name": "r²SCAN", "program": "dft", "known_error": "In our tests on 74 crystals, 83 quadrupole couplings of various elements lay typically 10% from the measured ones, and within 25% four times in five, though small ones can be far off."}, "notes": ["The gradients are for atoms at rest. Vzz is the tensor's principal value of largest size. A coupling is the size of eQVzz/h, for the isotope's tabulated quadrupole moment Q (Stone, IAEA, INDC(NDS)-0833, 2021). A site's number counts its element's sites in the structure's order.", "The remaining notes are on the crystal's structure and ground state.", "The gap in r²SCAN is typically 20 to 30% too narrow, by our tests."], "caution": "Some of these results are doubtful; see the notes after them.", "values": {"sites": {"Ca1": {"Vzz_1e21_V_per_m2": -3.31, "asymmetry": 0.0, "isotope": "43Ca", "quadrupole_coupling_size_MHz": 3.27, "highest_NQR_line_MHz": 0.7}, "Ca2": {"Vzz_1e21_V_per_m2": -1.58, "asymmetry": 0.0, "isotope": "43Ca", "quadrupole_coupling_size_MHz": 1.55, "highest_NQR_line_MHz": 0.333}, "Ca3": {"Vzz_1e21_V_per_m2": 4.7, "asymmetry": 0.98, "isotope": "43Ca", "quadrupole_coupling_size_MHz": 4.64, "highest_NQR_line_MHz": 0.892}, "Ca4": {"Vzz_1e21_V_per_m2": -5.07, "asymmetry": 0.97, "isotope": "43Ca", "quadrupole_coupling_size_MHz": 5.0, "highest_NQR_line_MHz": 0.963}, "P1": {"Vzz_1e21_V_per_m2": -0.48, "asymmetry": 0.82}, "P2": {"Vzz_1e21_V_per_m2": 0.96, "asymmetry": 0.36}, "O1": {"Vzz_1e21_V_per_m2": 3.51, "asymmetry": 0.0, "Vzz_axis": "along c", "isotope": "17O", "quadrupole_coupling_size_MHz": 2.17, "highest_NQR_line_MHz": 0.652}, "O2": {"Vzz_1e21_V_per_m2": 7.87, "asymmetry": 0.03, "Vzz_axis": "at right angles to c (towards a neighbouring P)", "isotope": "17O", "quadrupole_coupling_size_MHz": 4.87, "highest_NQR_line_MHz": 1.46}, "O3": {"Vzz_1e21_V_per_m2": 7.4, "asymmetry": 0.1, "Vzz_axis": "at right angles to c (towards a neighbouring P)", "isotope": "17O", "quadrupole_coupling_size_MHz": 4.58, "highest_NQR_line_MHz": 1.37}, "O4": {"Vzz_1e21_V_per_m2": 7.96, "asymmetry": 0.01, "Vzz_axis": "at right angles to c (towards a neighbouring P)", "isotope": "17O", "quadrupole_coupling_size_MHz": 4.92, "highest_NQR_line_MHz": 1.48}, "O5": {"Vzz_1e21_V_per_m2": 8.25, "asymmetry": 0.19, "Vzz_axis": "at right angles to c (towards a neighbouring P)", "isotope": "17O", "quadrupole_coupling_size_MHz": 5.11, "highest_NQR_line_MHz": 1.52}, "O6": {"Vzz_1e21_V_per_m2": 7.9, "asymmetry": 0.24, "Vzz_axis": "towards a neighbouring P", "isotope": "17O", "quadrupole_coupling_size_MHz": 4.89, "highest_NQR_line_MHz": 1.45}, "O7": {"Vzz_1e21_V_per_m2": 7.39, "asymmetry": 0.2, "Vzz_axis": "towards a neighbouring P", "isotope": "17O", "quadrupole_coupling_size_MHz": 4.57, "highest_NQR_line_MHz": 1.36}}}, "structure": {"cell": {"a": 9.463, "c": 6.844}, "sites": [["Ca", "2g", 0, 0, 0.2443], ["Ca", "2h", "1/3", "2/3", 0.247], ["Ca", "3j", 0.4413, 0.103, 0], ["Ca", "3k", 0.3953, 0.3407, 0.5], ["P", "3j", 0.0794, 0.7143, 0], ["P", "3k", 0.0226, 0.3029, 0.5], ["O", "1e", "2/3", "1/3", 0], ["O", "3j", 0.0099, 0.83, 0], ["O", "3j", 0.1918, 0.4595, 0], ["O", "3k", 0.0906, 0.8836, 0.5], ["O", "3k", 0.1459, 0.4875, 0.5], ["O", "6l", 0.0242, 0.6049, 0.1831], ["O", "6l", 0.3405, 0.0911, 0.3213]], "relaxed_in": "r²SCAN", "starting_structure": "a calculated one from the Materials Project"}, "ground_state": {"method": "r²SCAN", "program": "dft", "energy_above_hull_meV_per_atom": 3, "magnetic_order": "none"}, "notes_on_the_results": {"notes": ["By Löwdin's projections, O4's p orbital along the axis of Vzz holds 1.56 electrons, and the two across it 1.77 each on average; O5's p orbital along the axis of Vzz holds 1.56 electrons, and the two across it 1.77 each on average; O6's p orbital along the axis of Vzz holds 1.57 electrons, and the two across it 1.77 each on average. These counts move charge from anions to cations, so they compare only between sites with like neighbours, and to about 0.03 electron. In our tests such counts followed large changes of a gradient, but not always those of about 10%.", "Where the asymmetry is near 1, Vzz's sign and axis say little."]}, "run_times": {"this_property": ["r²SCAN single point with electric field gradients (41 atoms, 96 k-points): 18 s on 16 vCPUs (AMD EPYC).", "r²SCAN single point (41 atoms, 96 k-points): 29 s on 16 vCPUs (AMD EPYC).", "Together these used 13 vCPU-minutes."]}}